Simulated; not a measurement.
{"formula": "La2ZnNiO6", "space_group": "R-3", "property": "band gap", "method": {"name": "HSE06, without phonons or spin–orbit coupling, but for the values that name the coupling", "program": "dft", "known_error": "In our tests on eight compounds of Cr, Fe, Co or Ni without moments, HSE06's gap was always wider than the measured one, by 0.5 to 2.3 eV, about as much as it lay above plain r²SCAN's."}, "notes": ["If this gap lies between the filled and the empty d levels of Ni, HSE06 may overstate it, since in pyrite it sets such levels over 1 eV farther apart than GW does (Zhang and Jiang, 2021, Front. Chem. 9, 747972).", "HSE06's band edges were sought on its k-mesh, at points where the ground state's bands lie at or near their edges, and where its own levels pointed to a narrower gap. So a place that symmetry doesn't fix is usually taken from those bands, and is only rough.", "Coordinates of k are in the reciprocal axes of the conventional cell."], "structure": {"cell": {"a": 5.503, "c": 13.16}, "sites": [["La", "6c", 0, 0, 0.2508], ["Zn", "3a", 0, 0, 0], ["Ni", "3b", 0, 0, 0.5], ["O", "18f", 0.0155, 0.4517, 0.2478]], "relaxed_in": "r²SCAN+U (U = 2.4 eV on Ni)", "starting_structure": "a calculated one from the Materials Project"}, "values": {"band_gap_eV": 2.15, "gap_type": "indirect", "valence_top_at": "near k = (0.24, 0.18, 0.06)", "conduction_bottom_at": "zone-boundary point k = (0, 0.5, 1)", "least_direct_gap_eV": 2.65, "least_direct_gap_at": "zone-boundary point k = (0, 0.5, 1)", "band_gap_with_spin_orbit_eV": 2.15}, "ground_state": {"method": "r²SCAN+U", "program": "dft", "energy_above_hull_meV_per_atom": 2, "band_gap_eV": 1.26, "magnetic_order": "none"}, "notes_on_the_results": {"notes": ["Spin–orbit coupling doesn't change the gap in r²SCAN on this structure, and so is taken not to change HSE06's."]}, "run_times": {"this_property": ["HSE06 single point with band energies (10 atoms, 5×5×5 k-mesh, bands at 4 k-points): 24 s on 16 vCPUs (AMD EPYC).", "r²SCAN single point, 2 runs (10 atoms): 7 s (80 k-points) and 12 s (7×7×7 k-mesh) on 4 vCPUs (AMD EPYC).", "r²SCAN single point with band energies, 3 runs (10 atoms, 80 k-points): from 7 s (bands at 15 k-points) to 12 s (bands at 92 k-points) on 4 vCPUs (AMD EPYC), summing to 29 s.", "r²SCAN+SOC single point with band energies (10 atoms, 80 k-points, with a search for the band edges over many further k-points): 8 s on 16 vCPUs (AMD EPYC).", "Together these used 12 vCPU-minutes.", "Of these, the runs added for a hybrid functional (methods run: HSE06) used 6.4 vCPU-minutes.", "Of these, the runs added for a study of the band edges with spin–orbit coupling (methods run: r²SCAN, r²SCAN+SOC) used 5.3 vCPU-minutes.", "A calculation may also rest on runs that weren't added for it."]}}